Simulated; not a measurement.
{"formula": "K2Te2", "space_group": "P6_3/mmc", "property": "lattice thermal conductivity", "of": {"temperature_K": 300}, "method": {"name": "the phonons' Boltzmann equation with three-phonon, four-phonon and isotope scattering, and wave-like tunnelling between branches, on forces from r²SCAN+rVV10", "program": "The DFT code, phono3py 4.13 and FourPhonon 1.3, with our own scripts for the force constants", "known_error": "In our test of r²SCAN near 300 K on 7 crystals with such strongly damped phonons, it was typically a factor of 1.4 from the measured value, and mostly too low."}, "notes": ["The conductivity is a mean over directions, for the perfect lattice as it is at 0 K, whether or not that survives to this temperature.", "The force constants were fitted to the forces in 78 randomly displaced supercells, with Born charges found by perturbation theory with r²SCAN.", "The strongest bonds set the cubic forces' share, which says little of a loosely held atom.", "The carriers' medians are weighted by the heat that each mode carries, and that of the free path needn't be the product of the other two. These medians follow whichever modes still carry the heat, so more scattering can raise them.", "Branches are counted from the lowest at each wavevector.", "The phonons' mesh has 1,183 wavevectors, and a listed mode's share of the heat is that of all its equivalent wavevectors together. The modes nearest Γ also stand for the longer waves that the mesh misses, so their shares, and those of the lowest frequencies, depend on the mesh.", "Tunnelling between branches is in the conductivity, and is left out of the shares of the heat and of the medians.", "An element's sites are numbered in the order in which the structure lists them.", "Wavevectors q are in the reciprocal axes of the conventional cell.", "The values leave out spin–orbit coupling.", "The remaining notes are on the crystal's structure and ground state.", "A real form can lie above another if it is made at high pressure or temperature. DFT can also misrank two forms, as r²SCAN puts rutile above anatase, and hcp Co above bcc.", "Without spin–orbit coupling, a narrow gap in r²SCAN+rVV10 of a compound of Sb, Te, Hg or Tl can be too wide as well as too narrow.", "With spin–orbit coupling a gap in r²SCAN+rVV10 is usually too narrow, so it needn't be nearer the real one than the gap without."], "caution": "Some of these results are doubtful; see the notes after them.", "values": {"conductivity_W_per_m_K": 0.57, "conductivity_by_axis_W_per_m_K": {"a": 0.63, "b": 0.63, "c": 0.45}, "isotopically_pure_conductivity_W_per_m_K": 0.57, "conductivity_in_100_nm_grains_W_per_m_K": 0.48, "conductivity_by_axis_within_one_100_nm_grain_W_per_m_K": {"a": 0.53, "b": 0.53, "c": 0.38}, "frequency_below_which_heat_is_carried_in_100_nm_grains_cm-1": {"50%": 31, "90%": 56}, "percent_of_heat_by_the_lowest_three_branches_in_100_nm_grains": 66, "lattice_thermal_diffusivity_mm2_per_s": 0.57, "isochoric_heat_capacity_MJ_per_m3_K": 1.0, "heat_carriers": {"median_free_path_nm": 7.7, "median_speed_km_per_s": 1.3, "median_lifetime_ps": 5.4, "percent_of_heat_capacity_that_carries_half_the_heat": 2.2}, "frequency_below_which_heat_is_carried_cm-1": {"50%": 29, "90%": 52}, "percent_of_heat_by_frequency_cm-1": {"0 to 10": 10, "10 to 20": 26, "20 to 30": 18, "30 to 40": 21, "40 to 50": 13, "50 to 60": 6, "60 to 70": 3, "over 70": 3}, "percent_of_heat_by_branch": {"1": 23, "2": 21, "3": 27, "4": 7, "5": 8, "6": 4, "7 to 24": 11}, "modes_that_carry_the_most_heat": [{"branch": 3, "at": "q = (1/13, 0, 0)", "equivalent_wavevectors": 6, "frequency_cm-1": 15, "speed_km_per_s": 2.7, "lifetime_ps": 37, "percent_of_heat": 7.2}, {"branch": 3, "at": "q = (1/13, 0, 1/7)", "equivalent_wavevectors": 12, "frequency_cm-1": 18, "speed_km_per_s": 2.6, "lifetime_ps": 14, "percent_of_heat": 3.8}, {"branch": 1, "at": "q = (1/13, 0, 0)", "equivalent_wavevectors": 6, "frequency_cm-1": 6, "speed_km_per_s": 1.2, "lifetime_ps": 96, "percent_of_heat": 3.3}, {"branch": 2, "at": "q = (1/13, 0, 1/7)", "equivalent_wavevectors": 12, "frequency_cm-1": 10, "speed_km_per_s": 1.5, "lifetime_ps": 32, "percent_of_heat": 3.0}, {"branch": 3, "at": "q = (0, 0, 1/7)", "equivalent_wavevectors": 2, "frequency_cm-1": 10, "speed_km_per_s": 2.4, "lifetime_ps": 75, "percent_of_heat": 2.8}, {"branch": 1, "at": "q = (1/13, 0, 1/7)", "equivalent_wavevectors": 12, "frequency_cm-1": 9, "speed_km_per_s": 1.4, "lifetime_ps": 23, "percent_of_heat": 1.8}, {"branch": 1, "at": "q = (1/13, 0, 2/7)", "equivalent_wavevectors": 12, "frequency_cm-1": 14, "speed_km_per_s": 1.4, "lifetime_ps": 21, "percent_of_heat": 1.4}, {"branch": 3, "at": "q = (2/13, 0, 0)", "equivalent_wavevectors": 6, "frequency_cm-1": 29, "speed_km_per_s": 2.5, "lifetime_ps": 11, "percent_of_heat": 1.2}], "heat_capacity_weighted_anharmonic_linewidth_percent_of_frequency": 7.2, "cubic_forces_at_classical_thermal_displacements_percent_of_harmonic": 29, "four_phonon_percent_of_heat_carrying_phonons_scattering": 14, "tunnelling_percent_of_conductivity": 13}, "structure": {"cell": {"a": 5.557, "c": 12.147}, "sites": [["K", "2a", 0, 0, 0], ["K", "2c", "1/3", "2/3", 0.25], ["Te", "4f", "1/3", "2/3", 0.6342]], "relaxed_in": "r²SCAN+rVV10", "starting_structure": "a calculated one from the Materials Project"}, "ground_state": {"method": "r²SCAN+rVV10", "program": "dft", "energy_above_hull_meV_per_atom": 17, "magnetic_order": "none"}, "notes_on_the_results": {"notes": ["The conductivity would be 15% higher without four-phonon scattering, and 1% lower in the relaxation-time approximation.", "Our own correction for the longest sound waves, which phono3py's mesh samples poorly, gives 9% of the conductivity.", "The grains' walls are taken to scatter every phonon. The conductivity in grains includes 0.08 W/(m K) of tunnelling, which was calculated again with the walls' scattering added to the modes' widths. The values by axis within one grain include tunnelling.", "Tunnelling isn't calculated again for the mean values without four-phonon scattering and with one isotope of each element, but is held at 0.07 W/(m K).", "By the fitted force constants, the lowest optical mode at Γ is 35 cm⁻¹, moving the atoms mostly perpendicular to c, with 87% of its kinetic energy on Te and 13% on K (13% on K2); and the lowest mode of the waves that double the cell, at A, is 22 cm⁻¹, moving the atoms mostly perpendicular to c, with 79% of its kinetic energy on Te and 21% on K (12% on K2). Under 40 cm⁻¹ the fit can be off by tens of cm⁻¹, and can hide a weak instability. A mode can be low because its atoms are heavy, so these shares needn't show which atom is held most loosely.", "At 300 K its phonons are strongly damped. Heat then also shifts their frequencies, which is left out, and can change the value by a third or more.", "A separate calculation of its harmonic spectrum, by frozen waves, found no imaginary mode at its own wavevectors.", "The remaining notes are on the crystal's structure and ground state.", "The crystal lies 17 meV per atom above another structure of this formula, one built by analogy with a form of RbTe, in space group Pbam."]}, "run_times": {"this_property": ["Drawing of randomly displaced supercells: 1 s on 4 vCPUs (AMD EPYC).", "r²SCAN+rVV10 single point, 82 runs: from 8 s (24 atoms, 2×2×2 k-mesh) to 23 s (40 atoms, 12 k-points) on 16 vCPUs, summing to 17 min.", "r²SCAN DFPT permittivity and Born charges with their ground state (8 atoms, 108 k-points, further k-points of its own for the field's response): 17 s on 16 vCPUs (AMD EPYC).", "phono3py and FourPhonon, phonon Boltzmann transport with three-phonon scattering and randomly sampled four-phonon processes, after a fit of force constants to given forces (8 atoms, 1,183 three-phonon q-points): 2.1 min on 16 vCPUs (AMD EPYC).", "Together these used 5.3 vCPU-hours."]}}